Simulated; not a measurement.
{"formula": "Ti4CuC2S", "space_group": "P-6m2", "property": "electric field gradients and quadrupole couplings", "method": {"name": "r²SCAN", "program": "dft", "known_error": "In our tests on 74 crystals, none a known magnet or with a U, 83 quadrupole couplings lay typically 10% from the measured ones, but small ones can be far off, and in four salts with nearly degenerate d orbitals Fe's Mössbauer splittings were mostly 1.6 to 3 times too large."}, "notes": ["The gradients are for atoms at rest. Vzz is the tensor's principal value of largest size. A coupling is the size of eQVzz/h, for the isotope's tabulated quadrupole moment Q (Stone, IAEA, INDC(NDS)-0833, 2021). A site's number counts its element's sites in the structure's order.", "The gradients are those of the magnetic state, whose order, uneven filling of the orbitals or slight distortion can give a site a gradient or an asymmetry that the structure's symmetry forbids. Where it makes a site's atoms differ, the largest is given. An NQR line leaves out the hyperfine field of that order, which would split it."], "caution": "Some of these results are doubtful; see the notes after them.", "values": {"sites": {"Ti1": {"Vzz_1e21_V_per_m2": 0.2, "asymmetry": 0.0, "isotope": "49Ti", "quadrupole_coupling_size_MHz": 1.18, "highest_NQR_line_MHz": 0.253}, "Ti2": {"Vzz_1e21_V_per_m2": 2.26, "asymmetry": 0.0, "isotope": "49Ti", "quadrupole_coupling_size_MHz": 13.5, "highest_NQR_line_MHz": 2.89}, "Cu": {"Vzz_1e21_V_per_m2": -3.05, "asymmetry": 0.0, "Vzz_axis": "along c", "isotope": "63Cu", "quadrupole_coupling_size_MHz": 16.2, "highest_NQR_line_MHz": 8.11}, "C": {"Vzz_1e21_V_per_m2": 0.27, "asymmetry": 0.0}, "S": {"Vzz_1e21_V_per_m2": 2.68, "asymmetry": 0.0, "isotope": "33S", "quadrupole_coupling_size_MHz": 4.5, "highest_NQR_line_MHz": 2.25}}}, "structure": {"cell": {"a": 3.125, "c": 12.021}, "sites": [["Ti", "2g", 0, 0, 0.3583], ["Ti", "2h", "1/3", "2/3", 0.1681], ["Cu", "1a", 0, 0, 0], ["C", "2i", "2/3", "1/3", 0.2616], ["S", "1d", "1/3", "2/3", 0.5]], "relaxed_in": "r²SCAN", "starting_structure": "a calculated one from the Open Quantum Materials Database"}, "ground_state": {"method": "r²SCAN", "program": "dft", "energy_above_hull_meV_per_atom": 91, "magnetic_order": "ferromagnetic", "kind_of_order_is_decided_in_this_method": false}, "notes_on_the_results": {"notes": ["By Löwdin's projections, Cu's d orbitals hold 9.70 electrons, and dxy + dx²−y² − (dxz + dyz)/2 − dz² is +0.02, with z along the axis of Vzz. These counts move charge from anions to cations, so they compare only between sites with like neighbours, and to about 0.03 electron. A positive imbalance makes Vzz more positive, but uneven p orbitals, which aren't counted, often outweigh it.", "At Ti1, Ti2, C and S, a coarser mesh of k-points may change the gradient by up to a quarter, or by 0.04 × 10²¹ V/m² where it is small.", "The remaining notes are on the crystal's structure and ground state.", "The magnetic order is undecided, since a rougher run with opposed spins, which are slight within the atomic spheres, ended near or below parallel spins and wasn't followed up. DFT often gives a metal weak moments that the real one lacks, so this one's may not be real."]}, "run_times": {"this_property": ["r²SCAN single point with electric field gradients, 2 runs (8 atoms, spin-polarised): 27 s (2,400 k-points) and 82 s (4,732 k-points) on 16 vCPUs.", "r²SCAN single point (8 atoms, 1,024 k-points, spin-polarised): 1.9 min on 4 vCPUs (Intel Xeon).", "Together these used 36 vCPU-minutes."]}}